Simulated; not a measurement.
{"formula": "FrTiBr3", "space_group": "C2/m", "property": "refractive index and optical absorption", "method": {"name": "r²SCAN+U+rVV10 by independent particles, moved to HSE06's gap, without excitons, local fields, phonons or spin–orbit coupling", "program": "dft", "known_error": "We have no test on magnets, and in our tests on 54 other crystals with direct gaps over 1.2 eV, it missed the refractive index measured below the gap by 3% on average."}, "notes": ["In a magnet one shift for all transitions is crude, and those within an ion's own shell, which colour many such crystals, are missing.", "HSE06 can hold up moments and open a false gap in a compound that is really a metal, as many with one d electron or a mixed valence are.", "The onsets share the error of HSE06's gap. In our tests on 44 magnetic insulators of 3d metals, HSE06 missed the measured gap, mostly an edge of absorption, by 0.7 eV on average, and was usually too wide.", "The remaining notes are on the crystal's structure and ground state.", "The crystal's structure is within 0.1 Å of space group P6_3/mmc.", "Nearly all the compounds of Fr from which the hull is built are copies of like elements' compounds, so a missing competing phase is likelier than usual.", "In our tests on five chlorides and bromides, the gap in r²SCAN with a U was up to 1.5 eV too narrow.", "r²SCAN+U+rVV10 can choose the wrong magnetic order, or give one to a crystal that really has none.", "With a U, an order of the d orbitals can distort a crystal far more than it really does."], "caution": "The crystal's structure or ground state is in some doubt; see the notes after the results.", "values": {"refractive_index_at_long_wavelengths": 1.89, "electronic_permittivity": 3.58, "refractive_index_at_589_nm": 1.97, "refractive_index_at_589_nm_by_polarisation": {"at 11° from a": 1.9, "at 11° from b": 1.91, "at 3° from c": 2.09}, "birefringence_at_long_wavelengths": 0.09, "birefringence_at_589_nm": 0.186, "abbe_number": null, "onset_of_direct_absorption_at_1_per_μm_eV": 2.63, "onset_above_band_gap_eV": 0.3, "onset_of_direct_absorption_at_10_per_μm_eV": 2.69, "direct_absorption_at_589_nm_per_μm": 0, "efficiency_of_an_ideal_solar_cell_0.5_μm_thick_by_direct_absorption_percent": 9.2}, "structure": {"cell": {"a": 13.28, "b": 7.641, "c": 6.511, "beta": 90.17}, "sites": [["Fr", "4i", 0.3331, 0, 0.2493], ["Ti", "2a", 0, 0, 0], ["Ti", "2c", 0, 0, 0.5], ["Br", "4i", 0.1634, 0, 0.7513], ["Br", "8j", 0.081, 0.2459, 0.2531]], "relaxed_in": "r²SCAN+U+rVV10 (U = 1.4 eV on Ti)", "starting_structure": "a guess, made by putting other elements into another crystal's structure, with its cell estimated from like compounds, by learned potentials and a fit to DFT's volumes"}, "ground_state": {"method": "r²SCAN+U+rVV10", "program": "dft", "energy_above_hull_meV_per_atom": 0, "magnetic_order": "antiferromagnetic", "kind_of_order_is_decided_in_this_method": false}, "notes_on_the_results": {"notes": ["Every transition is moved up by 0.41 eV, which makes the least direct gap 2.36 eV, as in HSE06. The band gap in HSE06 is 2.33 eV, and without phonons nothing is absorbed between the two.", "The transition across r²SCAN+U+rVV10's least direct gap is forbidden or nearly so: its Kane energy 2|p|²/m is under 0.01 eV. No transition at that point up to 3.0 eV higher has a mean Kane energy of 1 eV.", "Some polarisation reaches 1 per μm at 2.62 eV, and each has done so by 3.84 eV. But they don't all reach it at once until 4.61 eV.", "Up to 9 eV, the mean ε₂, smoothed by 0.1 eV, has a peak of 1.1 at 2.8 eV.", "The mean index rises by 0.1465 from 656 to 486 nm, for an Abbe number of 6.6, which doesn't count, since the crystal absorbs at or near those wavelengths.", "Sunlight (AM1.5G) offers 8.5 mA/cm² above the band gap of 2.33 eV, of which a film 500 nm thick on a mirror, with no reflection at its front, absorbs 5.0. With only the radiative loss of a perfect absorber with that gap, a film's efficiency would be 9.2%.", "The remaining notes are on the crystal's structure and ground state.", "The crystal's relaxation began in space group P6_3/mmc with 10 atoms in the primitive cell, and didn't keep that symmetry.", "The magnetic order is undecided, since the lowest states are too close to rank with confidence.", "The gap depends on the order: in r²SCAN+U+rVV10 and on the same k-points, another state, with a net moment of 2.0 μB per formula unit, has a gap that is 0.11 eV narrower."]}, "run_times": {"this_property": ["HSE06 single point with band energies, 2 runs (20 atoms, 9 k-points, bands at 4 k-points, spin-polarised): 74 to 77 s each on 32 vCPUs (Intel Xeon).", "PBEsol+U single point, 2 runs (20 atoms, 4 k-points, spin-polarised): 24 s to 4.2 min each on 4 vCPUs (Intel Xeon).", "PBEsol+U search for the lowest filling of the orbitals (20 atoms, 4 k-points, spin-polarised, light settings): 5.2 min on 4 vCPUs (Intel Xeon).", "r²SCAN+U+rVV10 single point with independent-particle optics, 2 runs (20 atoms, 72 k-points, spin-polarised): 3.5 min (1 k-point for the optics, 60 empty bands) and 59 min (134 empty bands, k·p interpolation between the k-points) on 16 vCPUs (Intel Xeon).", "Together these used 19 vCPU-hours."]}}